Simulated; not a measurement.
{"formula": "Sr3LaNb3O12", "space_group": "R3", "property": "electronic permittivity and Born charges", "method": {"name": "HSE06 perturbation theory, with the ions held, on the structure from r²SCAN", "program": "dft", "known_error": "In our tests of HSE06 on 19 crystals without moments, the electronic permittivity was typically 2% from the measured one, and at worst 35% too low."}, "notes": ["The indices and the reflectance, at normal incidence, hold well below the gap and above the vibrations, and the polarisability is by Clausius and Mossotti's relation. A single permittivity is a mean over directions, and the single index and the reflectance follow from the mean electronic permittivity. The principal indices are listed lowest first, and the birefringence is their spread.", "Tensors have x along a and y in the plane of a and b, and a Born tensor is that of the atom at its site's listed position, with a row for each direction of the field. An element's sites are numbered in the structure's order.", "The structure's stability wasn't tested in HSE06.", "The remaining notes are on the crystal's structure and ground state.", "In a wide-gap oxide of Ti, V, Nb, Ta, Mo or W, the gap in r²SCAN is typically 0 to 15% below the measured edge of absorption, by our tests."], "values": {"electronic_permittivity": 4.27, "refractive_index": 2.07, "principal_refractive_indices": [1.954, 2.12, 2.12], "birefringence": 0.166, "reflectance_below_the_gap": 0.121, "electronic_polarisability_Å3_per_formula_unit": 31.6, "electronic_permittivity_tensor": [[4.49, 0, 0], [0, 4.49, 0], [0, 0, 3.82]], "born_charges_e": [{"site": "Sr1", "mean": 2.49, "tensor": [[2.71, -0.17, 0], [0.17, 2.71, 0], [0, 0, 2.03]]}, {"site": "Sr2", "mean": 2.87, "tensor": [[2.73, 0.07, 0], [-0.07, 2.73, 0], [0, 0, 3.15]]}, {"site": "Sr3", "mean": 2.88, "tensor": [[2.72, 0.09, 0], [-0.09, 2.72, 0], [0, 0, 3.18]]}, {"site": "La", "mean": 4.07, "tensor": [[4.61, -0.22, 0], [0.22, 4.61, 0], [0, 0, 2.99]]}, {"site": "Nb1", "mean": 6.98, "tensor": [[7.78, -0.21, 0], [0.21, 7.78, 0], [0, 0, 5.38]]}, {"site": "Nb2", "mean": 5.87, "tensor": [[6.3, 0.24, 0], [-0.24, 6.3, 0], [0, 0, 5.0]]}, {"site": "Nb3", "mean": 6.03, "tensor": [[6.74, 0.22, 0], [-0.22, 6.74, 0], [0, 0, 4.63]]}, {"site": "O1", "mean": -2.81, "tensor": [[-3.58, -0.52, 1.39], [-0.57, -2.62, 0.69], [1.2, 0.51, -2.22]]}, {"site": "O2", "mean": -2.36, "tensor": [[-2.51, -0.93, 0.51], [-0.87, -2.47, 0.53], [0.55, 0.68, -2.09]]}, {"site": "O3", "mean": -2.48, "tensor": [[-2.8, -1.01, 0.32], [-0.98, -2.5, 0.43], [0.4, 0.61, -2.13]]}, {"site": "O4", "mean": -2.75, "tensor": [[-3.41, 1.11, -1.24], [1.09, -2.5, 0.82], [-1.07, 0.76, -2.35]]}]}, "structure": {"cell": {"a": 5.673, "c": 27.304}, "sites": [["Sr", "3a", 0, 0, 0], ["Sr", "3a", 0, 0, 0.145], ["Sr", "3a", 0, 0, 0.4266], ["La", "3a", 0, 0, 0.5721], ["Nb", "3a", 0, 0, 0.287], ["Nb", "3a", 0, 0, 0.7101], ["Nb", "3a", 0, 0, 0.8619], ["O", "9b", 0.0002, 0.4361, 0.5783], ["O", "9b", 0.0019, 0.4358, 0.4064], ["O", "9b", 0.0042, 0.5666, 0.1663], ["O", "9b", 0.1161, 0.7796, 0.3236]], "relaxed_in": "r²SCAN", "starting_structure": "a calculated one from the Materials Project"}, "ground_state": {"method": "r²SCAN", "program": "dft", "energy_above_hull_meV_per_atom": 5, "magnetic_order": "none"}, "run_times": {"this_property": ["HSE06 single point (19 atoms, 16 k-points): 13 s on 16 vCPUs (AMD EPYC).", "HSE06 DFPT permittivity and Born charges with their ground state (19 atoms, 16 k-points, further k-points of its own for the field's response): 61 s on 16 vCPUs (AMD EPYC).", "Together these used 20 vCPU-minutes."]}}